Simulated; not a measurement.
{"formula": "TiBe2", "space_group": "Fd-3m", "property": "orbital make-up of the electronic states", "method": {"name": "r²SCAN, with Löwdin's projections of the states", "program": "our DFT code", "known_error": "In our tests on 61 crystals, our DFT code and VASP agreed within 0.05 eV on a centre and 1 point on a share nine times in ten, but another choice of orbitals often changes a share by 10 to 60% of itself, and typically moves a centre by 0.1 eV, or by 0.3 for an early metal's d and 0.7 for a metal's p."}, "notes": ["Our DFT code projects the states on free atoms' orbitals, made orthogonal by Löwdin's method, and our own script averages over energy, so counts and shares are approximate.", "A shell's centre is the mean energy of the middle 80% of its filled states, over all its element's atoms, and its marks are the means around their 10% and 90% points. Its count includes its share of the bonds, so a formally empty shell has one too.", "Energies are from the Fermi level, and states are counted down to −17 eV. A shell may have gaps between its marks, so its centre is a mean and needn't be a level. Weight in a distant band can pull a mark far out, and the centre too.", "Densities of states are of both spins, and are converged to about 5%, except beside narrow peaks and in dips. Those at the Fermi level are averaged over about 0.1 eV, so beside a steep edge they take in its tail.", "The rest of the states lies in shells that aren't named, such as most elements' outer s, or in no orbital, as between the atoms. Most metals' empty p shells aren't projected on, so their neighbours' counts and shares take in part of that weight.", "The remaining notes are on the crystal's structure and ground state.", "r²SCAN can give a metal moments that are too large, or that the real one lacks, and can choose the wrong order."], "structure": {"origin_choice": 2, "cell": {"a": 6.432}, "sites": [["Ti", "8a", 0.125, 0.125, 0.125], ["Be", "16d", 0.5, 0.5, 0.5]], "relaxed_in": "r²SCAN", "starting_structure": "a calculated one from the Materials Project"}, "values": {"filled_shells": {"Ti 3d": {"electrons_per_atom": 2.7, "centre_eV": -1.32, "lower_mark_eV": -3.7, "upper_mark_eV": -0.4}}, "states_at_the_fermi_level_per_eV_per_atom": 0.34, "mean_states_per_eV_per_atom_in_ranges_from_the_fermi_level": {"−1.5 to 0 eV": 0.67, "−0.3 to 0 eV": 0.35, "0 to 0.3 eV": 0.34, "0 to 1.5 eV": 0.43}, "shares_at_the_fermi_level_percent": {"Ti 3d": 62, "the rest": 38}, "states_at_the_fermi_level_per_eV_per_atom_of_its_element": {"Ti 3d": 0.64}}, "ground_state": {"method": "r²SCAN", "program": "our DFT code", "energy_above_hull_meV_per_atom": 0, "magnetic_order": "ferromagnetic"}, "notes_on_the_results": {"notes": ["Within 1.5 eV of the Fermi level the density of states, per eV and atom and averaged over about 0.1 eV, is highest (1.18) at −0.75 eV. It stays above half of that from −1.28 to −0.48 eV. Within 1.5 eV of the Fermi level it is lowest (0.30) at +0.35 eV."]}, "run_times": {"this_property": ["Our DFT code, r²SCAN single point with density of states (6 atoms, 10×10×10 k-mesh, 18×18×18 k-mesh for the density of states, spin-polarised): 22 s on 4 vCPUs (AMD EPYC)."]}}